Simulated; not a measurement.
{"formula": "Ba(PF6)2", "space_group": "P1", "property": "piezoelectric response", "method": {"name": "r²SCAN+rVV10, from the Berry phases and stresses of strained cells, the Born charges and the vibrations at Γ, at 0 K, with the response to a field in r²SCAN", "program": "dft", "known_error": "In our tests of r²SCAN on three crystals like wurtzite, d₃₃ was 2 to 20% from the measured one, and a soft crystal's coefficients, or those whose electrons' and atoms' parts largely cancel, can be much further off."}, "notes": ["The coefficients are the independent ones of one domain, in Voigt's notation, with x along a and y in the plane of a and b. e is for a held strain, and d for a free crystal. Both change sign in the inverted crystal.", "The remaining notes are on the crystal's structure and ground state.", "The gap of a halide in r²SCAN+rVV10 is typically 25 to 35% too narrow, by our tests."], "caution": "Some of these results are doubtful; see the notes after them.", "structure": {"cell": {"a": 4.882, "b": 5.206, "c": 9.242, "alpha": 76, "beta": 74.51, "gamma": 62.12}, "sites": [["Ba", "1a", 0, 0, 0], ["P", "1a", 0.4974, 0.545, 0.2657], ["P", "1a", 0.8795, 0.6899, 0.7357], ["F", "1a", 0.0377, 0.5253, 0.8971], ["F", "1a", 0.0714, 0.8837, 0.7053], ["F", "1a", 0.1601, 0.4382, 0.6507], ["F", "1a", 0.1211, 0.73, 0.2947], ["F", "1a", 0.4594, 0.4692, 0.1036], ["F", "1a", 0.4799, 0.2525, 0.3504], ["F", "1a", 0.5154, 0.848, 0.1559], ["F", "1a", 0.539, 0.6333, 0.4045], ["F", "1a", 0.5938, 0.9377, 0.8456], ["F", "1a", 0.6796, 0.4954, 0.7939], ["F", "1a", 0.7134, 0.8556, 0.5973], ["F", "1a", 0.8758, 0.3745, 0.2088]], "relaxed_in": "r²SCAN+rVV10", "starting_structure": "a guess, made by putting other elements into another crystal's structure, and relaxing or resizing it with learned potentials"}, "values": {"largest_longitudinal_e_C_per_m2": null, "largest_longitudinal_d_pC_per_N": null, "largest_shear_d_pC_per_N": null, "size_of_hydrostatic_d_pC_per_N": null, "largest_longitudinal_g_mV_m_per_N": null, "largest_thickness_coupling_k2_percent": null, "largest_shear_thickness_coupling_k2_percent": null, "largest_clamped_film_e31f_C_per_m2": null, "largest_harvesting_figure_GPa": null, "e_C_per_m2": null, "d_pC_per_N": null}, "ground_state": {"method": "r²SCAN+rVV10", "program": "dft", "energy_above_hull_meV_per_atom": 0, "magnetic_order": "none"}, "notes_on_the_results": {"notes": ["The numbers that follow are only as calculated, and are too unsure to count as results. A small error in the forces would change the coefficients e by more than a quarter, mostly through the vibration at 46 cm⁻¹. That vibration's kinetic energy is 69% F and 21% Ba.", "Piezoelectric stress coefficients, with x along a and y in the plane of a and b: e₁₁ = −0.04, e₁₂ = 0.02, e₁₃ = −0.05, e₁₄ = −0.01, e₁₅ = 0.06, e₁₆ = −0.06, e₂₁ = −0.08, e₂₂ = 0.14, e₂₃ = 0.01, e₂₄ = 0.02, e₂₅ = −0.05, e₂₆ = 0.01, e₃₁ = 0.02, e₃₂ = −0.02, e₃₃ = 0.04, e₃₄ = −0.01, e₃₅ = −0.03 and e₃₆ = −0.02 C/m².", "Elastic constants, with the atoms free and no field: C₁₁ = 36.1, C₁₂ = 18.2, C₁₃ = 10.8, C₂₂ = 40.2, C₂₃ = 9.4, C₃₃ = 32.3, C₄₄ = 8.0, C₅₅ = 7.1 and C₆₆ = 9.5 GPa, among others.", "The longitudinal e is largest in size along (x, y, z) = (0.00, 1.00, 0.07), at +0.14 C/m². Of that, −0.07 comes from the electrons with the atoms held, and +0.21 from the atoms' shifts.", "The coupling k² of a plate's longitudinal thickness vibration is too unsure to count as a result, since a strain or a vibration is so soft that a small error in its stiffness would change it by more than a quarter. A shear thickness vibration's k² is up to 3.6%, with the normal along (x, y, z) = (−0.62, 0.79, −0.04). Its motion is along (x, y, z) = (0.38, 0.35, 0.86), with an e of 0.09 C/m² in size and a stiffness at zero field of 5.5 GPa. The static permittivity along that normal is 4.9.", "In a film that its substrate holds in the plane, the transverse coefficient e₃₁,f, which is the charge on its faces for a stretch in the plane, is up to 0.18 C/m² in size, with the film's normal along (x, y, z) = (0.00, 1.00, 0.03). With that normal, e₃₁,f is −0.18 C/m² for a stretch along (x, y, z) = (0.92, −0.01, 0.40), against 0.00 for one across that. Of the −0.18, +0.10 comes from the electrons with the atoms held, and −0.28 from the atoms' shifts. The harvesting figure e₃₁,f²/ε is up to 0.74 GPa, with the normal along (x, y, z) = (0.00, 1.00, 0.04), where the film's relative permittivity is 4.9.", "The strain coefficients d are too unsure to count one by one, since together they would change by more than a quarter with C₁₁, C₂₂, … C₆₆ each 1 GPa stiffer and the vibrations stiffer by their likely error. Most of that change comes from the vibrations, the lowest of which is at 46 cm⁻¹. So stiffened, the largest longitudinal d would be 6.5 pC/N, a plate's largest voltage coefficient g would be 150 mV m/N and the largest shear coefficient would be 14.7 pC/N. The hydrostatic coefficient is too unsure to count as a result, since a small error in the forces would change it by more than a quarter.", "Those oversensitive figures came out as follows: the longitudinal k² 1.1%, the largest longitudinal d 9.0 pC/N, a plate's largest g 201.6 mV m/N, the largest shear coefficient 19.7 pC/N and the hydrostatic coefficient 2.0 pC/N.", "The remaining notes are on the crystal's structure and ground state.", "Learned potentials relaxed some other structures of this formula and put them higher, and DFT didn't calculate them, so one may still be lower."]}, "run_times": {"this_property": ["r²SCAN+rVV10 finite-difference Γ-point phonons with their ground state (15 atoms, 60 k-points): 99 s on 16 vCPUs (AMD EPYC).", "r²SCAN DFPT permittivity and Born charges with their ground state (15 atoms, 60 k-points, further k-points of its own for the field's response): 20 s on 16 vCPUs (Intel Xeon).", "r²SCAN+rVV10 single point with Berry-phase polarisation, 13 runs (15 atoms, 75 k-points): 5 to 22 s each on 16 vCPUs, summing to 2.4 min.", "Together these used 69 vCPU-minutes."]}}